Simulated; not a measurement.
{"formula": "YTl", "space_group": "Pm-3m", "property": "phonon-limited electrical resistivity", "method": {"name": "Harmonic phonons and their coupling to the electrons by linear response in PBEsol, with spin–orbit coupling, and then the Boltzmann equation, whose result our own script scales to the converged plasma energy", "program": "dft", "known_error": "In our tests on 16 heavy metals it gave 0.6 to 1.3 times the measured resistivities, and typically 0.85 times."}, "notes": ["The mesh of phonons stands for a supercell 16 Å wide. The electrons' smearing of 0.4 eV, with which the phonons were calculated, can hide a weak charge-density wave. For the sums over the Fermi surface, the phonons and their coupling were interpolated onto a much denser mesh.", "The wire is a square one along an edge of the cubic cell, whose walls scatter every electron diffusely. Wires in other directions may differ: in our two tests on cubic metals, they gave up to 7% more in NiAl, and about twice as much in ReO₃.", "Spin fluctuations are left out, and if they are strong here they would add to the resistivity.", "In our tests on 19 superconductors, which were without spin–orbit coupling, λ in PBEsol missed the value inferred from experiment by a factor of 1.4 on average.", "It's in PBEsol since we don't run r²SCAN's linear response with spin–orbit coupling.", "The remaining notes are on the crystal's structure and ground state.", "A real form can lie above another if it is made at high pressure or temperature. DFT can also misrank two forms, as r²SCAN puts rutile above anatase, and hcp Co above bcc."], "caution": "Some of these results are doubtful; see the notes after them.", "values": {"resistivity_300K_microohm_cm": 43, "resistivity_rise_300K_percent_per_K": 0.34, "resistivity_77K_microohm_cm": 9.2, "resistivity_of_8nm_wire_along_best_of_three_axes_300K_microohm_cm": 67, "current_weighted_mean_free_path_300K_nm": 7.1, "drude_lifetime_300K_fs": 8.5, "electronic_thermal_conductivity_by_wiedemann_franz_300K_W_per_m_K": 17, "plasma_energy_eV": 3.7, "root_mean_square_fermi_speed_1e6_m_per_s": 0.41, "states_of_both_spins_at_fermi_level_per_eV_per_atom": 0.82, "electron_phonon_coupling_lambda": 0.31, "transport_electron_phonon_coupling": 0.55, "phonon_energy_below_which_half_of_the_transport_coupling_lies_meV": 7.2, "phonon_energy_below_which_half_of_the_resistivity_at_77K_lies_meV": 6.8}, "structure": {"cell": {"a": 3.782}, "sites": [["Y", "1a", 0, 0, 0], ["Tl", "1b", 0.5, 0.5, 0.5]], "relaxed_in": "r²SCAN", "starting_structure": "a measured one from the Crystallography Open Database"}, "ground_state": {"method": "r²SCAN", "program": "dft", "energy_above_hull_meV_per_atom": 30, "magnetic_order": "none"}, "notes_on_the_results": {"notes": ["The values aren't for the structure given, but for the one to which it relaxes again in PBEsol without spin–orbit coupling, where its volume is 3.6% smaller.", "The density of states is averaged over much less than 0.1 eV, and a mean over that range differs from it.", "In μΩ cm, the resistivity is 1207 times the transport coupling, λ_tr, over the square of the plasma energy in eV, times 0.99 for how fully 300 K excites the phonons, and times 0.88 for the rest: the current favours the states that scatter least, and the bands change within kT of the Fermi level. The rise with temperature and the value at 77 K are by Ziman's formula, which at 77 K lay 10 to 80% above the full Boltzmann equation in our tests.", "The mean free path isn't scaled to the converged plasma energy, and its convergence with the mesh for the Fermi surface wasn't checked. With an eighth of the points on the mesh for the Fermi surface, the resistivity comes out 2% higher, and the wire's differs by 1%. The full mesh's density of states is within 3% of the converged one. The phonons' own mesh wasn't refined. At q = (0.5, 0, 0) and q = (0.5, 0.5, 0) in the reciprocal axes of the cell that is given, where a distortion would double the primitive cell, the phonons are merely interpolated, so an instability there could be missed.", "The remaining notes are on the crystal's structure and ground state.", "The crystal lies 30 meV per atom above another structure of this formula, one built by analogy with a form of YAl, in space group Cmcm."]}, "run_times": {"this_property": ["PBEsol single point (2 atoms, 256 k-points): 4 s on 4 vCPUs (Intel Xeon).", "PBEsol relaxation, 2 runs (2 atoms, 4 steps): 13 s (13×13×13 k-mesh) and 14 s (4,394 k-points) on 4 vCPUs (Intel Xeon).", "PBEsol+SOC DFPT electron–phonon coupling with its ground state, Boltzmann resistivity and Eliashberg equations (2 atoms, 1,458 k-points, 54-point q-mesh, 21,296-point fine k- and q-mesh): 4.2 min on 60 vCPUs (AMD EPYC).", "Together these used 4.3 vCPU-hours."]}}